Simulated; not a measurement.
{"formula": "FeGa2Se4", "space_group": "I-4", "property": "surface energy and band edges", "of": {"face": "(1 1 2)", "terminations": ["Se, with 3 Se at 0.11 Å beneath it as cut", "FeGa2, with 3 Se at 0.77 Å beneath it as cut"]}, "method": {"name": "r²SCAN on a slab", "program": "dft"}, "notes": ["The cut breaks 3.7 Ga–Se (2.42 Å) and 1.9 Fe–Se (2.46 Å) bonds per nm², for the two new faces together.", "The slab's two sides differ, so its energy and stress are their means, and any pair of numbers is in the order of the terminations.", "The slab is bare and stoichiometric. A learned potential (PET-OMat) chose its cut.", "The remaining notes are on the crystal's structure and ground state.", "r²SCAN can choose the wrong magnetic order, or give one to a crystal that really has none."], "caution": "Some of these results are doubtful; see the notes after them.", "structure": {"cell": {"a": 5.649, "c": 10.729}, "sites": [["Fe", "2a", 0, 0, 0], ["Ga", "2b", 0, 0, 0.5], ["Ga", "2c", 0, 0.5, 0.25], ["Se", "8g", 0.2454, 0.2602, 0.8691]], "relaxed_in": "r²SCAN", "starting_structure": "a calculated one from the Alexandria database", "slab": {"atoms": 84, "thickness_A": 19.2, "surface_cell": {"a": 10.42, "b": 10.42, "gamma": 79.9}}}, "values": {"mean_surface_energy_J_per_m2": null, "ionisation_energy_eV": null, "electron_affinity_eV": null}, "ground_state": {"method": "r²SCAN", "program": "dft", "energy_above_hull_meV_per_atom": 11, "magnetic_order": "antiferromagnetic"}, "notes_on_the_results": {"notes": ["As cut, the slab has an electric field inside, from a polar cut or from charge that passes between its sides, and it wasn't relaxed. Another termination of this face needn't have one. Such a field tilts a slab's levels, and makes its energy depend on its thickness. So its figures are unreliable, and none is given as a value.", "The remaining notes are on the crystal's structure and ground state.", "Another structure of this formula, one from the Materials Project in space group P-42m, lies 7 meV per atom below the crystal.", "Without a U, the gap in r²SCAN of a compound with moments on an open d shell can be several times too narrow."], "on_the_method": {"known_error": "None applies, since it gives no value."}}, "run_times": {"this_property": ["The learned potential PET-OMat, first guess at the structure, which DFT may not use (14 atoms): 14 s on 4 vCPUs (AMD EPYC).", "The learned potential PET-OMat, screening and relaxations of candidate slabs, 5 runs (at most 96 atoms): from 46 s (1 face) to 6.9 min (13 faces) on 16 vCPUs, summing to 11 min.", "r²SCAN single point, 34 runs (spin-polarised): from 27 s (14 atoms, 105 k-points) to 69 min (42 atoms, 90 k-points, cell with vacuum) on 16 vCPUs, summing to 5.7 h.", "r²SCAN relaxation in a fixed cell, 8 runs (spin-polarised, cell with vacuum): from 2.2 min (56 atoms, 4 k-points, 5 steps) to 13 min (84 atoms, 4 k-points, 11 steps) on 16 vCPUs (Intel Xeon), summing to 50 min.", "r²SCAN single point with band energies, 3 runs (spin-polarised): from 73 s (14 atoms, 60 k-points, bands at 1 k-point) to 51 min (84 atoms, 9 k-points, bands at 14 k-points, cell with vacuum) on 16 vCPUs (Intel Xeon), summing to 64 min.", "r²SCAN single point with band energies (14 atoms, 24 k-points, bands at 1 k-point, spin-polarised): 56 s on 4 vCPUs (Intel Xeon).", "HSE06 single point with band energies (14 atoms, 24 k-points, bands at 4 k-points, spin-polarised): 2.1 min on 16 vCPUs (Intel Xeon).", "HSE06 single point, 3 runs (spin-polarised, cell with vacuum): from 8.0 min (28 atoms, 8 k-points) to 26 min (56 atoms, 4 k-points) on 16 vCPUs (Intel Xeon), summing to 49 min.", "Together these used 138 vCPU-hours.", "These runs were for 8 cuts of its faces together."]}}